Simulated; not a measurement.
{"formula": "Cu2HgO4", "space_group": "I4_1/amd", "property": "band gap", "method": {"name": "HSE06, without phonons or spin–orbit coupling, but for the values that name the coupling", "program": "dft", "known_error": "In our one test on a compound with trivalent Cu, Ag or Au, the mixed-valent AgO, HSE06's gap was a few tenths of an eV narrower than the measured one, though it often overstates other metals' gaps between d levels."}, "notes": ["If this gap lies between the filled and the empty d levels of Cu, HSE06 may overstate it, since in pyrite it sets such levels over 1 eV farther apart than GW does (Zhang and Jiang, 2021, Front. Chem. 9, 747972).", "HSE06's band edges were sought on its k-mesh, at points where the ground state's bands lie at or near their edges, and where its own levels pointed to a narrower gap. So a place that symmetry doesn't fix is usually taken from those bands, and is only rough.", "The change that spin–orbit coupling makes to the gap is from HSE06 made self-consistent with it.", "Coordinates of k are in the reciprocal axes of the conventional cell.", "The remaining notes are on the crystal's structure and ground state.", "r²SCAN binds monovalent Cu in oxides too weakly against divalent Cu and the metal, by about 0.1 eV for each Cu atom in our test against measurement. So it makes Cu₂O unstable against CuO and Cu, though the real one is stable."], "structure": {"origin_choice": 2, "cell": {"a": 5.452, "c": 11.724}, "sites": [["Cu", "8c", 0, 0, 0], ["Hg", "4b", 0, 0.25, 0.375], ["O", "16h", 0, 0.0283, 0.7651]], "relaxed_in": "r²SCAN", "starting_structure": "a guess, made by putting other elements into another crystal's structure, and relaxing or resizing it with learned potentials"}, "values": {"band_gap_eV": 2.11, "gap_type": "indirect", "valence_top_at": "Γ", "conduction_bottom_at": "zone-boundary point k = (0.5, 0.5, 0)", "least_direct_gap_eV": 2.57, "least_direct_gap_at": "near k = (0.48, 0.31, 0.51)", "band_gap_with_spin_orbit_eV": 2.09, "least_direct_gap_with_spin_orbit_eV": 2.55}, "ground_state": {"method": "r²SCAN", "program": "dft", "energy_above_hull_meV_per_atom": 40, "band_gap_eV": 0.68, "band_gap_with_spin_orbit_eV": 0.67, "magnetic_order": "none"}, "notes_on_the_results": {"notes": ["In hindsight, the test on AgO probably shows no error of HSE06's.", "The remaining notes are on the crystal's structure and ground state.", "Another structure of this formula, one built by analogy with a form of Cu₂CdO₄, in space group I4_1/a, lies 40 meV per atom below the crystal."]}, "run_times": {"this_property": ["HSE06 single point with band energies, 2 runs (14 atoms): 13 s (3×3×3 k-mesh, bands at 3 k-points) and 22 s (75 k-points, bands at 7 k-points) on 16 vCPUs (AMD EPYC).", "HSE06+SOC single point with band energies (14 atoms, 3×3×3 k-mesh, bands at 3 k-points): 93 s on 16 vCPUs (AMD EPYC).", "Together these used 34 vCPU-minutes."]}}